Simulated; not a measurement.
{"material": "AgMg(110) on Ti-ended Ti₂GaC(0001) (211 MAX structure)", "family": "metal films on conducting carbides and nitrides", "design": {"metal": "AgMg(110)", "substrate": "Ti2GaC(0001):Ti"}, "interface": "AgMg(110) on Ti-ended Ti₂GaC(0001) (211 MAX structure)", "metal_structure": "caesium chloride", "model": "A clean film on a clean face, at 0 K. It is strained to a common cell with at least six of its atoms to a layer, and never to a smaller one or a multiple of that, even where the two lattices match, so it usually meets the face at many different sites. The work of adhesion is the work to part them, or twice the metal's surface energy if that is less. The contact angle follows from it by the Young–Dupré equation.", "method": "r²SCAN+rVV10 with PAW at 450 eV, in the DFT code. The learned potential PET-MAD searched for the face's reconstruction and the film's placing, and DFT relaxed the lowest that it found, with the ceramic's lower half held and the film's outer layers rigid. There is no dipole correction. Each material's crystal and surface energy, and an insulator's band edges, were calculated once beforehand, and aren't among this design's timed runs.", "check_against_measurements": {"summary": "The work of adhesion was compared with published wetting, mostly read at second hand (Samsonov 1980, Xiao 1996, Nicholas 1998, Frage 2002, and others). Nearly all is of liquid drops, whose works were divided by 0.78, the median ratio of the liquids' measured tensions to the calculated surface energies. Only six pairs on these crystals were scored, too few for a verdict. Changes between Ag, Cu, Co and Ni on TiN were 0.89 J/m² off, against 1.68 for predicting none. The one change of substrate was 2.7 J/m² off, against a single doubtful angle for Co on ZrN, so the least change is supported only for a change of metal. On TiN and TiC, Ag, Cu, Co and Sn came out 0.5 to 1.2 J/m² too high. Pairs that reacted in the laboratory or were disputed were left out, though some are allowed here, such as Co on TiC. The angle was not scored, and the height is unchecked. Those six are all on the rock salt structure. Two that were found later, Cu on Mo₂C and Ag on Ti₂SnC, were missed by 0.1 and 0.2 J/m². The second was calculated to wet fully, so its value is just twice silver's surface energy. The other structures are unchecked, as are films of Sb, Bi and compounds.", "properties": {"work of adhesion": {"bar": "missed, with an error in a change of 1.30 J/m² where at most 0.45 was allowed, on 4 independent changes where 8 were needed", "least_change_taken_as_resolved": "1.5 J/m²"}}}, "warnings": ["This face's ending names its highest atoms, or an ionic crystal's highest cation, which needn't make up its whole outer plane.", "The film is perfectly ordered, and none of its elements is let gather at a face. Its contact angle is only formal."], "work_of_adhesion_J_per_m2": 2.18, "work_to_part_J_per_m2": 3.18, "work_to_part_before_sides_relax_J_per_m2": 3.29, "work_to_part_by_PET_MAD_J_per_m2": 2.96, "given_back_as_sides_relax_J_per_m2": {"film": 0.1, "ceramic": 0.01}, "contact_angle_degrees": 0, "metal_surface_energy_J_per_m2": 1.09, "ceramic_surface_energy_mean_of_both_faces_J_per_m2": 2.48, "first_layer_above_highest_ceramic_atom_angstrom": 2.46, "first_layer_to_nearest_ceramic_atom": {"Ag–Ti": {"least_angstrom": 2.78, "mean_angstrom": 2.82, "film_atoms": 6, "film_atoms_near_the_least": 6, "near_means_within_angstrom": 0.35}, "Ag–C": {"least_angstrom": 3.58, "mean_angstrom": 3.7, "film_atoms": 6, "film_atoms_near_the_least": 6, "near_means_within_angstrom": 0.35}, "Ag–Ga": {"least_angstrom": 7.01, "mean_angstrom": 7.02, "film_atoms": 6, "film_atoms_near_the_least": 6, "near_means_within_angstrom": 0.35}, "Mg–Ti": {"least_angstrom": 2.93, "mean_angstrom": 2.96, "film_atoms": 6, "film_atoms_near_the_least": 6, "near_means_within_angstrom": 0.35}, "Mg–C": {"least_angstrom": 3.72, "mean_angstrom": 3.83, "film_atoms": 6, "film_atoms_near_the_least": 6, "near_means_within_angstrom": 0.35}, "Mg–Ga": {"least_angstrom": 7.16, "mean_angstrom": 7.17, "film_atoms": 6, "film_atoms_near_the_least": 6, "near_means_within_angstrom": 0.35}}, "in_the_top_angstrom_of_a_cell_of_the_bare_face": "1 Ti", "area_angstrom2": 89.3, "film_principal_strains": [0.0188, -0.0446], "angle_as_laid_between_film_shortest_in_plane_bond_and_face_shortest_repeat_degrees": 0.0, "k_mesh": [3, 3, 1], "crystals": ["Ti₂GaC is indexed in P63/mmc, with a = 3.061 Å, c = 13.313 Å, as DFT relaxed it. It started from the Materials Project's entry mp-12537, which PET-MAD relaxed first.", "AgMg is indexed in Pm-3m, with a = 3.288 Å, as DFT relaxed it. It started from the Crystallography Open Database's entry 1509456, which PET-MAD relaxed first."], "structure_relaxed_by_PET_MAD": {"cell_angstrom": [[6.122, 5.302, 0.0], [-7.653, 7.953, 0.0], [0.0, 0.0, 31.61]], "elements": ["Ti", "Ti", "Ti", "Ti", "Ti", "Ti", "Ti", "Ti", "Ti", "Ti", "Ti", "C", "C", "C", "C", "C", "C", "C", "C", "C", "C", "C", "Ti", "Ti", "Ti", "Ti", "Ti", "Ti", "Ti", "Ti", "Ti", "Ti", "Ti", "Ga", "Ga", "Ga", "Ga", "Ga", "Ga", "Ga", "Ga", "Ga", "Ga", "Ga", "Ti", "Ti", "Ti", "Ti", "Ti", "Ti", "Ti", "Ti", "Ti", "Ti", "Ti", "C", "C", "C", "C", "C", "C", "C", "C", "C", "C", "C", "Ti", "Ti", "Ti", "Ti", "Ti", "Ti", "Ti", "Ti", "Ti", "Ti", "Ti", "Ga", "Ga", "Ga", "Ga", "Ga", "Ga", "Ga", "Ga", "Ga", "Ga", "Ga", "Mg", "Mg", "Mg", "Mg", "Mg", "Mg", "Ag", "Ag", "Ag", "Ag", "Ag", "Ag", "Mg", "Mg", "Mg", "Mg", "Mg", "Mg", "Ag", "Ag", "Ag", "Ag", "Ag", "Ag", "Mg", "Mg", "Mg", "Mg", "Mg", "Mg", "Ag", "Ag", "Ag", "Ag", "Ag", "Ag", "Mg", "Mg", "Mg", "Mg", "Mg", "Mg", "Ag", "Ag", "Ag", "Ag", "Ag", "Ag"], "positions_angstrom": [[-3.086, 7.045, 16.585], [-1.561, 9.686, 16.602], [-1.505, 4.439, 16.598], [0.016, 7.066, 16.582], [1.525, 9.713, 16.613], [0.023, 1.759, 16.558], [1.552, 4.443, 16.569], [3.104, 7.082, 16.57], [-6.169, 7.035, 16.577], [-4.608, 9.685, 16.573], [4.576, 4.412, 16.56], [-4.614, 7.928, 15.458], [-3.078, 10.582, 15.457], [-3.064, 5.291, 15.459], [-1.54, 7.936, 15.466], [-0.019, 10.578, 15.462], [-1.512, 2.662, 15.448], [0.012, 5.307, 15.439], [1.542, 7.955, 15.463], [6.11, 5.291, 15.436], [1.534, 2.65, 15.448], [3.07, 5.311, 15.43], [-4.605, 6.166, 14.311], [-3.072, 8.816, 14.308], [-3.056, 3.538, 14.315], [-1.534, 6.183, 14.308], [-0.005, 8.825, 14.318], [4.596, 6.19, 14.289], [0.008, 3.538, 14.302], [1.538, 6.197, 14.298], [-1.544, 11.465, 14.302], [-6.128, 8.823, 14.295], [3.059, 3.525, 14.298], [-3.069, 7.066, 12.123], [-1.534, 9.708, 12.124], [-1.532, 4.42, 12.121], [-0.004, 7.076, 12.12], [1.527, 9.713, 12.125], [0.005, 1.773, 12.114], [1.531, 4.421, 12.116], [3.062, 7.083, 12.116], [-6.129, 7.061, 12.121], [-4.591, 9.715, 12.119], [4.588, 4.414, 12.116], [-4.592, 6.186, 9.931], [-3.061, 8.837, 9.931], [-3.061, 3.535, 9.931], [-1.531, 6.186, 9.931], [0.0, 8.837, 9.931], [4.592, 6.186, 9.931], [-0.0, 3.535, 9.931], [1.531, 6.186, 9.931], [-1.531, 11.488, 9.931], [-6.122, 8.837, 9.931], [3.061, 3.535, 9.931], [-4.592, 7.953, 8.8], [-3.061, 10.604, 8.8], [-3.061, 5.302, 8.8], [-1.53, 7.953, 8.8], [0.0, 10.604, 8.8], [-1.53, 2.651, 8.8], [0.0, 5.302, 8.8], [1.531, 7.953, 8.8], [0.0, 0.0, 8.8], [1.531, 2.651, 8.8], [3.061, 5.302, 8.8], [-3.061, 7.07, 7.637], [-1.53, 9.721, 7.637], [-1.53, 4.419, 7.637], [0.0, 7.07, 7.637], [1.531, 9.721, 7.637], [0.0, 1.768, 7.637], [1.531, 4.419, 7.637], [3.062, 7.07, 7.637], [-6.122, 7.07, 7.637], [-4.591, 9.721, 7.637], [4.592, 4.419, 7.637], [-4.593, 6.186, 5.5], [-3.062, 8.837, 5.5], [-3.062, 3.535, 5.5], [-1.532, 6.186, 5.5], [-0.001, 8.837, 5.5], [4.591, 6.186, 5.5], [-0.001, 3.535, 5.5], [1.53, 6.186, 5.5], [-1.532, 11.488, 5.5], [-6.123, 8.837, 5.5], [3.06, 3.535, 5.5], [0.823, 16.322, 19.132], [-3.064, 20.22, 19.155], [-2.591, 15.858, 19.164], [-3.469, 24.693, 19.138], [-6.303, 19.822, 19.148], [0.191, 20.653, 19.163], [-1.219, 18.252, 19.056], [-4.863, 22.252, 19.046], [-4.522, 17.777, 19.041], [2.193, 18.758, 19.041], [-8.216, 21.842, 19.028], [-1.614, 22.66, 19.033], [0.526, 18.464, 21.437], [-3.275, 22.462, 21.448], [-2.815, 18.018, 21.456], [-2.26, 13.625, 21.429], [-6.594, 22.034, 21.429], [-6.109, 17.584, 21.455], [-0.869, 16.048, 21.431], [-4.699, 20.035, 21.483], [-4.21, 15.579, 21.465], [-5.182, 24.454, 21.433], [-7.991, 19.602, 21.456], [-1.403, 20.442, 21.489], [0.79, 16.26, 23.785], [-3.036, 20.237, 23.785], [-2.526, 15.818, 23.785], [-3.547, 24.655, 23.785], [-6.353, 19.795, 23.785], [0.28, 20.679, 23.785], [-1.123, 18.249, 23.785], [-4.95, 22.225, 23.785], [-4.44, 17.807, 23.785], [2.193, 18.69, 23.785], [-8.266, 21.783, 23.785], [-1.633, 22.667, 23.785], [0.535, 18.47, 26.11], [-3.292, 22.446, 26.11], [-2.781, 18.028, 26.11], [-2.271, 13.609, 26.11], [-6.608, 22.004, 26.11], [-6.098, 17.586, 26.11], [-0.868, 16.039, 26.11], [-4.695, 20.016, 26.11], [-4.184, 15.598, 26.11], [-5.205, 24.434, 26.11], [-8.011, 19.574, 26.11], [-1.378, 20.458, 26.11]]}, "structure_relaxed_by_DFT": {"cell_angstrom": [[6.122, 5.302, 0.0], [-7.653, 7.953, 0.0], [0.0, 0.0, 31.61]], "elements": ["Ti", "Ti", "Ti", "Ti", "Ti", "Ti", "Ti", "Ti", "Ti", "Ti", "Ti", "C", "C", "C", "C", "C", "C", "C", "C", "C", "C", "C", "Ti", "Ti", "Ti", "Ti", "Ti", "Ti", "Ti", "Ti", "Ti", "Ti", "Ti", "Ga", "Ga", "Ga", "Ga", "Ga", "Ga", "Ga", "Ga", "Ga", "Ga", "Ga", "Ti", "Ti", "Ti", "Ti", "Ti", "Ti", "Ti", "Ti", "Ti", "Ti", "Ti", "C", "C", "C", "C", "C", "C", "C", "C", "C", "C", "C", "Ti", "Ti", "Ti", "Ti", "Ti", "Ti", "Ti", "Ti", "Ti", "Ti", "Ti", "Ga", "Ga", "Ga", "Ga", "Ga", "Ga", "Ga", "Ga", "Ga", "Ga", "Ga", "Mg", "Mg", "Mg", "Mg", "Mg", "Mg", "Ag", "Ag", "Ag", "Ag", "Ag", "Ag", "Mg", "Mg", "Mg", "Mg", "Mg", "Mg", "Ag", "Ag", "Ag", "Ag", "Ag", "Ag", "Mg", "Mg", "Mg", "Mg", "Mg", "Mg", "Ag", "Ag", "Ag", "Ag", "Ag", "Ag", "Mg", "Mg", "Mg", "Mg", "Mg", "Mg", "Ag", "Ag", "Ag", "Ag", "Ag", "Ag"], "positions_angstrom": [[-3.078, 7.05, 16.594], [-1.553, 9.691, 16.603], [-1.497, 4.451, 16.604], [0.021, 7.072, 16.592], [1.532, 9.722, 16.617], [0.034, 1.76, 16.569], [1.563, 4.443, 16.572], [3.108, 7.084, 16.581], [-6.156, 7.04, 16.584], [-4.597, 9.686, 16.576], [4.584, 4.407, 16.567], [-4.605, 7.931, 15.462], [-3.071, 10.587, 15.454], [-3.055, 5.296, 15.464], [-1.533, 7.94, 15.474], [-0.011, 10.584, 15.465], [-1.506, 2.667, 15.464], [0.021, 5.312, 15.448], [1.547, 7.96, 15.475], [6.119, 5.294, 15.448], [1.54, 2.654, 15.452], [3.078, 5.312, 15.44], [-4.597, 6.17, 14.318], [-3.063, 8.82, 14.312], [-3.049, 3.542, 14.323], [-1.526, 6.188, 14.316], [0.003, 8.83, 14.322], [4.601, 6.195, 14.302], [0.012, 3.543, 14.309], [1.544, 6.202, 14.308], [-1.536, 11.469, 14.308], [-6.122, 8.828, 14.303], [3.064, 3.529, 14.3], [-3.065, 7.058, 12.127], [-1.53, 9.709, 12.128], [-1.53, 4.424, 12.127], [-0.001, 7.069, 12.126], [1.532, 9.716, 12.13], [0.004, 1.768, 12.123], [1.534, 4.427, 12.123], [3.064, 7.077, 12.124], [-6.123, 7.058, 12.126], [-4.589, 9.71, 12.124], [4.597, 4.419, 12.123], [-4.592, 6.186, 9.931], [-3.061, 8.837, 9.931], [-3.061, 3.535, 9.931], [-1.531, 6.186, 9.931], [0.0, 8.837, 9.931], [4.592, 6.186, 9.931], [0.0, 3.535, 9.931], [1.531, 6.186, 9.931], [-1.531, 11.488, 9.931], [-6.122, 8.837, 9.931], [3.061, 3.535, 9.931], [-4.592, 7.953, 8.8], [-3.061, 10.604, 8.8], [-3.061, 5.302, 8.8], [-1.53, 7.953, 8.8], [0.0, 10.604, 8.8], [-1.53, 2.651, 8.8], [0.0, 5.302, 8.8], [1.531, 7.953, 8.8], [0.0, 0.0, 8.8], [1.531, 2.651, 8.8], [3.061, 5.302, 8.8], [-3.061, 7.07, 7.637], [-1.53, 9.721, 7.637], [-1.53, 4.419, 7.637], [0.0, 7.07, 7.637], [1.531, 9.721, 7.637], [0.0, 1.768, 7.637], [1.531, 4.419, 7.637], [3.062, 7.07, 7.637], [-6.122, 7.07, 7.637], [-4.591, 9.721, 7.637], [4.592, 4.419, 7.637], [-4.593, 6.186, 5.5], [-3.062, 8.837, 5.5], [-3.062, 3.535, 5.5], [-1.532, 6.186, 5.5], [-0.001, 8.837, 5.5], [4.591, 6.186, 5.5], [-0.001, 3.535, 5.5], [1.53, 6.186, 5.5], [-1.532, 11.488, 5.5], [-6.123, 8.837, 5.5], [3.06, 3.535, 5.5], [0.814, 16.307, 19.145], [-3.067, 20.204, 19.158], [-2.599, 15.848, 19.158], [-3.463, 24.682, 19.138], [-6.304, 19.792, 19.148], [0.192, 20.657, 19.164], [-1.216, 18.252, 18.998], [-4.861, 22.231, 18.983], [-4.521, 17.768, 19.005], [2.176, 18.745, 19.01], [-8.206, 21.83, 19.006], [-1.617, 22.635, 18.998], [0.522, 18.471, 21.41], [-3.288, 22.46, 21.415], [-2.802, 18.023, 21.431], [-2.265, 13.627, 21.392], [-6.588, 22.029, 21.397], [-6.114, 17.587, 21.432], [-0.871, 16.046, 21.421], [-4.7, 20.022, 21.487], [-4.209, 15.594, 21.461], [-5.186, 24.458, 21.421], [-7.997, 19.597, 21.453], [-1.401, 20.454, 21.492], [0.787, 16.268, 23.768], [-3.04, 20.244, 23.768], [-2.53, 15.826, 23.768], [-3.55, 24.663, 23.768], [-6.356, 19.802, 23.768], [0.276, 20.686, 23.768], [-1.126, 18.256, 23.768], [-4.953, 22.232, 23.768], [-4.443, 17.814, 23.768], [2.19, 18.698, 23.768], [-8.269, 21.791, 23.768], [-1.637, 22.674, 23.768], [0.532, 18.477, 26.093], [-3.295, 22.453, 26.093], [-2.785, 18.035, 26.093], [-2.274, 13.617, 26.093], [-6.611, 22.012, 26.093], [-6.101, 17.593, 26.093], [-0.871, 16.047, 26.093], [-4.698, 20.023, 26.093], [-4.188, 15.605, 26.093], [-5.208, 24.442, 26.093], [-8.014, 19.581, 26.093], [-1.382, 20.465, 26.093]]}, "work_of_adhesion_is_capped": "The calculated work to part is larger than the metal's own work of cohesion, so the work of adhesion is the latter. The work to part is the interface's, and a margin of under about 0.1 J/m² doesn't settle which would break first.", "run_times": ["search of a film's placings with PET-MAD (136 atoms): 57 s on 16 vCPUs (AMD EPYC).", "r²SCAN+rVV10 relaxation of a slab, 5 runs (48 to 136 atoms): 38 to 506 s each on 16 vCPUs (AMD EPYC, Intel Xeon)."]}